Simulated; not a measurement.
{"formula": "C4H15N5O5S", "space_group": "P-1", "property": "Bader charges", "method": {"name": "r²SCAN+rVV10, with Bader's analysis of the density", "program": "our DFT code", "known_error": "In our tests on over 100 crystals, our DFT code's and VASP's mean charges of an element differed by 0.01 e in the median, and by about 0.3 e at most, in perchlorates, where our DFT code's match a calculation with all the electrons."}, "notes": ["Sites are numbered by element in the order of the structure's list, and are given only where an element's atoms differ by 0.05 e or more.", "A Bader charge is not an oxidation state: in a salt it's usually smaller, and in an alloy it also counts how the atoms share the space.", "Our own script averages the atoms' charges, and gives any maximum of the density on a bond between two like atoms of a non-metal or metalloid to those atoms.", "The remaining notes are on the crystal's structure and ground state.", "In a crystal of molecules, the gap in r²SCAN+rVV10 was typically 35 to 45% narrower than by G₀W₀ in our tests."], "structure": {"cell": {"a": 7.001, "b": 8.855, "c": 9.027, "alpha": 102.04, "beta": 93.88, "gamma": 112.05}, "sites": [["C", "2i", 0.0335, 0.2627, 0.2845], ["C", "2i", 0.1001, 0.5445, 0.7906], ["C", "2i", 0.1543, 0.042, 0.3086], ["C", "2i", 0.2129, 0.8337, 0.9538], ["H", "2i", 0.0557, 0.1577, 0.632], ["H", "2i", 0.0252, 0.5341, 0.1584], ["H", "2i", 0.0797, 0.4846, 0.669], ["H", "2i", 0.1533, 0.9819, 0.7251], ["H", "2i", 0.1908, 0.9501, 0.9629], ["H", "2i", 0.2268, 0.5107, 0.3871], ["H", "2i", 0.2002, 0.8485, 0.3737], ["H", "2i", 0.1562, 0.7798, 0.0486], ["H", "2i", 0.2506, 0.5585, 0.8463], ["H", "2i", 0.257, 0.3573, 0.4723], ["H", "2i", 0.3785, 0.8588, 0.9609], ["H", "2i", 0.3698, 0.2064, 0.2175], ["H", "2i", 0.4185, 0.3078, 0.9859], ["H", "2i", 0.3562, 0.4206, 0.1077], ["H", "2i", 0.4538, 0.0747, 0.3055], ["O", "2i", 0.3202, 0.2882, 0.634], ["O", "2i", 0.3356, 0.3025, 0.0693], ["O", "2i", 0.3501, 0.733, 0.4051], ["O", "2i", 0.4038, 0.0724, 0.7142], ["O", "2i", 0.409, 0.6355, 0.1486], ["N", "2i", 0.002, 0.0981, 0.2779], ["N", "2i", 0.0983, 0.7116, 0.8097], ["N", "2i", 0.0974, 0.9036, 0.3574], ["N", "2i", 0.1802, 0.3865, 0.3891], ["N", "2i", 0.3456, 0.1223, 0.2848], ["S", "2i", 0.4908, 0.2482, 0.6978]], "relaxed_in": "r²SCAN+rVV10", "starting_structure": "a measured one from the Crystallography Open Database"}, "values": {"mean_charges_e": {"C": 1.06, "H": 0.36, "O": -1.4, "N": -1.34, "S": 4.06}, "charges_of_unlike_sites_e": {"C1": 1.78, "C2": 0.31, "C3": 1.83, "C4": 0.33, "H1": 0.52, "H2": 0.07, "H3": 0.06, "H4": 0.55, "H5": 0.08, "H6": 0.53, "H7": 0.53, "H8": 0.06, "H9": 0.09, "H10": 0.53, "H11": 0.05, "H12": 0.53, "H13": 0.62, "H14": 0.63, "H15": 0.52, "O1": -1.43, "O2": -1.27, "O3": -1.42, "O4": -1.43, "O5": -1.43, "N1": -1.35, "N2": -1.28, "N3": -1.36, "N4": -1.35, "N5": -1.34}, "mean_basin_volumes_Å3": {"C": 6.7, "H": 3.8, "O": 17.4, "N": 14.6, "S": 3.5}}, "ground_state": {"method": "r²SCAN+rVV10", "program": "our DFT code", "energy_above_hull_meV_per_atom": 95, "magnetic_order": "none"}, "notes_on_the_results": {"notes": ["The remaining notes are on the crystal's structure and ground state.", "Its volume ends 7% smaller than in the measured structure from which it began. The calculation leaves out thermal and zero-point expansion."]}, "run_times": {"this_property": ["Our DFT code, r²SCAN+rVV10 single point with Bader charges (60 atoms, 80 k-points): 36 s on 16 vCPUs (AMD EPYC)."]}}